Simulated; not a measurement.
{"formula": "Nb2Fe3Zn", "space_group": "R-3m", "property": "altermagnetism and spin splitting", "method": {"name": "r²SCAN", "program": "dft", "known_error": "Its classing of a given order agreed with a second analysis for all 137 antiferromagnets in our tests, so it is as sure as the calculated order and structure."}, "notes": ["The remaining notes are on the crystal's structure and ground state.", "r²SCAN puts the magnetic metals Cr, Fe and Co too low in energy beside many of their compounds, so one that has been made can seem unstable, most of all where that element is among its competing phases.", "r²SCAN can give a metal moments that are too large, or that the real one lacks, and can choose the wrong order."], "structure": {"cell": {"a": 4.851, "c": 12.181}, "sites": [["Nb", "6c", 0, 0, 0.3747], ["Fe", "9d", 0.5, 0, 0.5], ["Zn", "3a", 0, 0, 0]], "relaxed_in": "r²SCAN", "starting_structure": "a calculated one from the Alexandria database"}, "values": {"is_altermagnet": false, "largest_spin_moment_within_a_sphere_μB": 2.39}, "ground_state": {"method": "r²SCAN", "program": "dft", "energy_above_hull_meV_per_atom": 31, "magnetic_order": "antiferromagnetic"}, "notes_on_the_results": {"notes": ["In the calculated order, spins are parallel out to 4.20 Å, and opposed in all of the Fe–Fe pairs at 4.29 Å and in none at 4.85 Å. The real crystal's pattern can be another.", "It isn't an altermagnet, since a translation takes one spin's atoms to the other's, which makes the two spins' bands the same at every k-point. None of the orders that were searched is one."]}}